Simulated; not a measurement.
{"material": "amorphous Si₇₄H₁₉O₇ at 2.153 g/cm³", "family": "covalent amorphous films", "design": {"base": "Si", "second": "H", "second_percent": 19, "third": "O", "third_percent": 7, "fourth": null, "fourth_percent": 0, "packing": 95}, "nominal_atomic_percent": {"H": 19.0, "O": 7.0, "Si": 74.0}, "method": "One cell of this glass, which learned potentials quenched from the melt and DFT then relaxed. One cell's values scatter about the glass's. Springs hindered gas molecules from forming while it was hot, and O from bonding to C or H. The density is an input. So fast a quench leaves far more dangling bonds than a real film has, and the composition may really crystallise or unmix. VASP then calculated the cells in r²SCAN+rVV10 at one k-point, without spin. A cell counts as relaxed if no force is over 0.15 eV/Å. A learned potential proposes how the ions follow a strain or a field, and directions in which it slides are pinned. That can leave one cell's modulus a fifth too high. The moduli are Voigt's averages, an upper bound. Neighbours are counted within 0.4 Å of the sum of their covalent radii but not across four-membered rings, and their means are over the atoms other than hydrogen. The mean bond length averages each kind of bond's median, and leaves out bonds to hydrogen. The formation energy is from the elements' crystals and molecules, whose runs had their own cutoff and k-meshes, with no correction. The electrons' responses are plain r²SCAN's. The spectrum is of independent electrons on a finer mesh, with the empty bands raised by HSE06's shift. The index is at 633 nm, from ε∞ in a finite field, with that spectrum's dispersion. A defect's absorption can pull a cell's index below √ε∞.", "check_against_measurements": {"summary": "Against measurements on deposited films, at their measured densities, this method's mean error, and its root-mean-square error in a change, were: Young's modulus 15% high and 31% (9 cases, and 4 with no value); index 31% high and 76% (10 cases, and 7 with no value); dielectric constant κ 4% low and 23% (13 cases, and 1 with no value). Over amorphous materials of all sorts, they were 1% high and 2% for 50 bond lengths, and 1% high and 13% for 53 coordination numbers. The index did no better than predicting no change. No formation energy or thermal conductivity was compared.", "properties": {"Young's modulus": {"bar": "missed, with an error in a change of 31%, against a bar of 22% and 143% for predicting no change", "least_change_taken_as_resolved": "37%"}, "dielectric constant κ": {"bar": "missed, with an error in a change of 23%, against a bar of 15% and 40% for predicting no change", "least_change_taken_as_resolved": "27%"}, "mean bond length": {"bar": "missed, with an error in a change of 2.7% among films, against a bar of 2% and 22% for predicting no change", "least_change_taken_as_resolved": "4%"}, "mean coordination number": {"bar": "missed, with an error in a change of 13% (15% among films), against a bar of 10% and 69% for predicting no change", "least_change_taken_as_resolved": "17%"}}, "failed": {"refractive index": "an error in a change of 76%, against a bar of 3.5% and 18% for predicting no change"}}, "atoms_in_the_cell": {"H": 22, "O": 8, "Si": 85}, "density_g_per_cm3": 2.153, "youngs_modulus_gpa": 84.821, "mean_coordination": 3.849, "mean_bond_length_angstrom": 2.281, "formation_energy_ev_per_atom": -0.081, "pressure_gpa": 1.063, "bulk_modulus_gpa": 57.139, "shear_modulus_gpa": 33.858, "failures": [], "structure_from_the_learned_potential": {"cubic_cell_side_angstrom": 12.508, "positions_angstrom": {"H": [[3.826, 9.779, 1.562], [10.033, 0.697, 0.299], [10.835, 10.636, 12.264], [6.71, 9.409, 10.5], [10.244, 4.315, 12.271], [6.085, 2.034, 10.478], [8.13, 3.845, 0.276], [1.506, 4.398, 2.692], [9.016, 2.966, 2.869], [1.17, 11.642, 2.816], [8.204, 0.025, 1.284], [0.521, 3.113, 4.387], [6.817, 1.723, 0.381], [12.303, 1.766, 1.323], [12.454, 0.825, 4.495], [2.587, 11.082, 0.031], [8.746, 10.338, 0.816], [1.787, 0.976, 3.096], [10.616, 3.503, 4.323], [1.484, 4.462, 8.521], [12.047, 5.38, 2.588], [1.006, 5.989, 0.293]], "O": [[4.604, 0.453, 11.733], [3.832, 12.363, 2.09], [3.681, 2.424, 2.518], [2.191, 1.287, 0.629], [3.933, 9.757, 6.378], [7.017, 12.036, 11.228], [4.783, 10.59, 10.576], [5.556, 10.949, 0.567]], "Si": [[2.843, 1.122, 2.099], [11.47, 7.601, 4.829], [7.143, 4.609, 11.977], [0.086, 2.132, 7.31], [6.827, 9.542, 7.42], [0.489, 10.79, 10.291], [4.873, 8.483, 6.875], [6.445, 5.155, 5.788], [0.655, 10.253, 2.901], [8.663, 7.1, 10.315], [2.665, 5.317, 2.878], [8.582, 5.744, 5.195], [12.256, 10.962, 6.562], [1.019, 1.967, 9.449], [10.976, 9.932, 10.949], [1.495, 8.137, 8.228], [4.339, 5.585, 9.189], [8.814, 5.706, 2.896], [3.227, 3.796, 5.998], [4.77, 1.832, 5.546], [2.9, 4.053, 8.258], [10.007, 4.0, 9.152], [0.251, 6.892, 9.922], [1.518, 5.606, 11.454], [12.201, 5.447, 6.221], [2.943, 0.176, 5.69], [0.977, 3.576, 5.726], [6.19, 4.618, 8.111], [3.877, 5.609, 11.481], [0.606, 3.476, 11.179], [10.775, 3.381, 11.235], [1.998, 9.918, 11.826], [4.979, 3.851, 0.003], [9.345, 10.683, 3.963], [5.896, 8.253, 3.341], [10.271, 4.203, 5.592], [10.842, 7.631, 11.222], [10.321, 2.61, 7.315], [7.243, 0.833, 8.297], [2.993, 5.921, 5.099], [6.225, 12.217, 5.335], [7.065, 0.921, 1.611], [11.456, 5.704, 8.419], [7.777, 7.607, 2.075], [3.418, 1.815, 9.102], [7.238, 6.93, 12.366], [4.977, 7.561, 12.174], [7.735, 9.065, 9.491], [10.046, 11.128, 7.357], [3.997, 9.121, 10.75], [1.42, 10.5, 8.189], [8.678, 9.726, 5.994], [1.237, 7.388, 5.944], [0.747, 8.853, 1.044], [0.674, 1.67, 0.118], [6.004, 3.405, 4.21], [2.213, 7.513, 2.316], [4.241, 8.367, 1.714], [3.557, 10.472, 4.918], [5.814, 11.637, 7.585], [5.611, 10.535, 3.838], [4.717, 1.958, 11.081], [8.247, 0.085, 10.269], [7.851, 2.18, 3.367], [11.018, 6.442, 2.783], [5.378, 11.83, 1.957], [11.06, 8.03, 1.061], [5.526, 2.34, 7.788], [7.927, 4.905, 9.702], [9.363, 10.691, 9.523], [0.589, 0.46, 5.788], [5.506, 11.618, 11.603], [12.355, 0.439, 10.812], [3.419, 12.098, 7.915], [9.233, 9.424, 1.885], [9.082, 0.701, 6.862], [5.096, 6.95, 5.149], [8.398, 0.318, 4.678], [2.003, 8.884, 4.218], [11.557, 9.981, 4.518], [10.326, 7.735, 8.381], [9.551, 7.597, 6.214], [10.128, 1.125, 11.383], [3.738, 7.8, 8.768], [4.49, 3.851, 2.359]]}}, "structure_relaxed_by_dft": {"cubic_cell_side_angstrom": 12.508, "positions_angstrom": {"H": [[3.829, 9.77, 1.595], [10.096, 0.606, 0.29], [10.868, 10.644, 12.235], [6.738, 9.417, 10.559], [10.266, 4.314, 12.324], [6.077, 2.092, 10.476], [8.161, 3.779, 0.22], [1.503, 4.37, 2.649], [9.073, 2.867, 2.807], [1.111, 11.645, 2.769], [8.204, 0.034, 1.256], [0.553, 3.146, 4.362], [6.749, 1.725, 0.398], [12.317, 1.766, 1.291], [12.417, 0.835, 4.478], [2.615, 11.065, 0.067], [8.785, 10.357, 0.776], [1.795, 0.935, 3.097], [10.58, 3.462, 4.327], [1.47, 4.44, 8.516], [12.029, 5.334, 2.613], [1.01, 6.016, 0.327]], "O": [[4.631, 0.448, 11.72], [3.85, 12.342, 2.072], [3.684, 2.405, 2.518], [2.209, 1.26, 0.625], [3.922, 9.763, 6.413], [7.036, 12.036, 11.226], [4.794, 10.583, 10.567], [5.565, 10.924, 0.557]], "Si": [[2.854, 1.097, 2.102], [11.42, 7.612, 4.779], [7.162, 4.603, 11.993], [0.061, 2.173, 7.267], [6.827, 9.544, 7.45], [0.513, 10.792, 10.297], [4.869, 8.487, 6.895], [6.416, 5.162, 5.802], [0.623, 10.248, 2.88], [8.682, 7.098, 10.328], [2.654, 5.292, 2.872], [8.549, 5.745, 5.191], [12.255, 10.973, 6.558], [0.968, 2.031, 9.412], [10.99, 9.931, 10.918], [1.483, 8.135, 8.232], [4.327, 5.6, 9.22], [8.751, 5.684, 2.881], [3.23, 3.802, 6.01], [4.78, 1.83, 5.499], [2.896, 4.085, 8.247], [10.003, 4.012, 9.192], [0.26, 6.882, 9.937], [1.531, 5.63, 11.488], [12.138, 5.437, 6.239], [2.925, 0.193, 5.663], [0.975, 3.62, 5.708], [6.171, 4.632, 8.127], [3.89, 5.62, 11.518], [0.62, 3.506, 11.192], [10.781, 3.379, 11.28], [2.006, 9.913, 11.848], [4.993, 3.851, 0.018], [9.337, 10.708, 3.971], [5.925, 8.27, 3.364], [10.215, 4.19, 5.575], [10.848, 7.627, 11.239], [10.284, 2.638, 7.327], [7.224, 0.83, 8.318], [2.982, 5.924, 5.098], [6.23, 12.254, 5.349], [7.054, 0.911, 1.609], [11.454, 5.695, 8.448], [7.819, 7.659, 2.122], [3.383, 1.804, 9.107], [7.278, 6.935, 12.399], [5.008, 7.57, 12.181], [7.74, 9.084, 9.521], [10.031, 11.133, 7.343], [3.998, 9.122, 10.759], [1.43, 10.507, 8.19], [8.656, 9.716, 5.977], [1.241, 7.399, 5.932], [0.772, 8.807, 1.046], [0.713, 1.685, 0.103], [6.026, 3.411, 4.194], [2.243, 7.486, 2.316], [4.268, 8.359, 1.731], [3.539, 10.457, 4.944], [5.8, 11.637, 7.601], [5.597, 10.549, 3.866], [4.706, 1.959, 11.078], [8.266, 0.102, 10.281], [7.869, 2.185, 3.346], [10.978, 6.383, 2.75], [5.393, 11.802, 1.952], [11.074, 8.007, 1.07], [5.515, 2.348, 7.776], [7.911, 4.909, 9.713], [9.376, 10.707, 9.509], [0.568, 0.478, 5.767], [5.527, 11.61, 11.597], [12.381, 0.446, 10.784], [3.406, 12.112, 7.906], [9.269, 9.46, 1.866], [9.068, 0.719, 6.865], [5.084, 6.964, 5.149], [8.401, 0.332, 4.677], [1.984, 8.9, 4.191], [11.54, 9.998, 4.519], [10.304, 7.743, 8.376], [9.54, 7.6, 6.19], [10.158, 1.108, 11.393], [3.732, 7.804, 8.786], [4.49, 3.834, 2.37]]}}, "run_times": ["melt and quenches on learned NEPs in LAMMPS, and an anneal on PET-MAD-S 1.6, 6 runs (115 to 116 atoms): 4,417 to 4,646 s each on 4 vCPUs (AMD EPYC).", "r²SCAN+rVV10 relaxation in VASP, 6 runs (115 to 116 atoms): 727 to 3,616 s each on 16 vCPUs (AMD EPYC, Intel Xeon).", "r²SCAN response to a field in VASP, with no result: 142 s on 16 vCPUs (AMD EPYC).", "r²SCAN+rVV10 elastic constants in VASP, 6 runs (115 to 116 atoms): 1,644 to 3,489 s each on 16 vCPUs (AMD EPYC, Intel Xeon).", "HSE06 levels in VASP, 4 runs (115 to 116 atoms): 125 to 369 s each on 16 vCPUs (AMD EPYC, Intel Xeon).", "r²SCAN optical spectrum in VASP, 4 runs (115 to 116 atoms): 563 to 1,198 s each on 16 vCPUs (AMD EPYC, Intel Xeon).", "r²SCAN response to a field in VASP, 3 runs (115 to 116 atoms): 1,488 to 2,487 s each on 16 vCPUs (AMD EPYC).", "r²SCAN+rVV10 force constants in VASP, 3 runs (115 to 116 atoms): 938 to 1,251 s each on 16 vCPUs (AMD EPYC, Intel Xeon)."]}